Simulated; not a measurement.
{"title": "On LaF₃(0001), Al(CH₃)₂(OCH₃) hands one OCH₃ to one La atom, and leaves with one of the surface's halogen atoms", "sort": "barrier of a ligand exchange", "process": "A model of a step in thermal atomic layer etching. Materials and reagents are varied systematically, so this pair needn't be a known or workable etch.", "equation": "F* + Al(CH₃)₂(OCH₃) → OCH₃* + AlF(CH₃)₂", "notation": "A star marks what is bound to the surface. Each gas is the one written molecule, though some would condense or form dimers, as those of Al and Ga do strongly.", "surface": "LaF₃(0001). The reacting atom is one of the top La atoms, chosen for its low coordination. It starts with 9 F as neighbours, of which no F is terminal. Only paths that hand the ligand to that atom were searched.", "series": [{"series": "On fluorides and fluorinated surfaces, Al(CH₃)₂(OCH₃) hands one OCH₃ to a metal atom, and leaves with one of the surface's halogen atoms", "what_changes": "the surface", "here": "LaF₃(0001)"}, {"series": "On LaF₃(0001), a reagent hands one OCH₃ to one La atom, and leaves with one of the surface's halogen atoms", "what_changes": "the reagent", "here": "Al(CH₃)₂(OCH₃)"}, {"series": "On LaF₃(0001), Al(CH₃)₂L hands one L to one La atom, and leaves with one of the surface's halogen atoms", "what_changes": "the ligand L", "here": "OCH₃"}], "method": {"slab": "The slab was cut from the crystal, at r²SCAN+rVV10's lattice, as a stoichiometric and nonpolar one whose ending the learned potential PET-MAD chose. Both its sides were relaxed in r²SCAN+rVV10 before its lowest atoms were held. For this record DFT relaxed all but the 24 held atoms of the slab's 108 (La₂₇F₈₁), in a periodic cell of 12.39 by 12.39 Å at 60° (1.33 nm²) that is 27.5 Å high.", "dft": "Plane-wave PAW DFT, with a cutoff of 570 eV (around which the plane waves fade out), the Γ point alone, Gaussian smearing of 0.02 eV and a dipole correction. Each gas is one molecule in a box, at the same cutoff. Structures were converged on r²SCAN+rVV10's own forces, to 0.03 eV/Å unless a doubt says otherwise, by our optimiser, in which a learned potential only chooses the next point. Each energy is then a single point with a search for lower electronic states, magnetic ones included. The values in HSE06-D3(BJ), rev-vdW-DF2, RPBE and ωB97M-V are such single points on r²SCAN+rVV10's structures, and not those methods' own minima or saddles. RPBE has no dispersion term, so can put a state that dispersion binds, as it does a large adsorbed molecule, far too high.", "search": "Paths were searched with the potential PET-MAD (PET-MAD-S 1.6, learned from r²SCAN without spin), with D3(BJ) added. From 16 choices of reacting atoms it relaxed 233 poses with the bonds half made, tried to climb from 42 of them to saddles, and drove the bonds from 20 other starts, and found 32 paths, repeats included. The choices were of these sorts: Al goes to a bridging F of the same La atom; Al goes to a bridging F that isn't bonded to that La atom. 5 of the lowest paths were then tried in DFT. The record gives one that runs downhill from the gas if there is one, and otherwise the lowest, preferring those without side reactions. Each saddle has a negative curvature in DFT, and was followed down on both sides. A lower path, or another reaction altogether, may exist. Any barrier between the gas and the path's start wasn't searched for in DFT. Where a path's products lie above its saddle, it was ranked mostly by their energy in the potential. The potential also searched for deeper bound states, from about 30 starts in which the ligand had already passed. In r²SCAN+rVV10, none had a rise to the products over 0.1 eV above the path's largest.", "zero_point_terms": "They are harmonic, from the vibrations of 18 atoms at and around the reacting bonds, with all the others held.", "warnings": "The optimiser's points go through the program's interface for dynamics, which can warn of a trajectory's energy whenever the search jumps to an unrelated structure. A real change of electronic state at a given structure shows against its single point, and is then listed as a doubt."}, "known_errors": ["This sort missed our check against the temperatures at which chlorosilanes begin to exchange Cl for F on fluoride powders, which tests only an order. Over 14 cases, the path's highest point over the free reagent in r²SCAN+rVV10 put 16 of 22 like pairs (73%) in the measured order, where the mark was 75% and chance gives 50%. No other reagent or sort of surface was tested. Si(CH₃)₄, which doesn't react, lay above SiCl₄ on 5 of the 5 fluorides that have both values, where the mark was 5 of 6. No single step's measured barrier was found.", "A search with twice the effort and another seed led DFT to a highest saddle or a product over 0.1 eV lower in 8 of 28 repeated cases (by up to 1.19 eV), and to another sort of outcome in 3. On bare oxides alone, it found a lower one in 4 of 7. A finer k-mesh changed 14 cases' energies by 0.003 eV on average (0.4% of their mean size), and by at most 0.01.", "Molecules and crystals passed our check of the changes between like cases, against measured or tabulated enthalpies, which include the vibrations that these energies lack. r²SCAN+rVV10's mean errors, with their shares of the enthalpies' mean size, were 0.17 eV (5%) for 19 sublimations of halides, 0.10 eV (9%) for 13 gaseous dimers and adducts, 0.31 eV (33%) for 9 gas reactions that each exchange two to four F for Cl (half of it from InF₃ alone) and 0.33 eV (35%) for 4 reactions that form gaseous acetylacetonates. In the first two groups its values mostly lie above the enthalpies. On r²SCAN+rVV10's structures the four shares were 4, 8, 50 and 52% in HSE06-D3(BJ); 11, 10, 39 and 46% in rev-vdW-DF2; 43, 42, 41 and 53% in RPBE; 4, 5, 35 and 24% in ωB97M-V.", "Energies are electronic ones, extrapolated to no smearing, with no zero-point, thermal or entropy terms and no spin–orbit coupling. They hold for this slab and coverage, and the slab's size wasn't varied for this case."], "doubts": ["Some of these results are doubtful; see the notes after them."], "reacting_bonds": {"site_and_mechanism": "Al goes to a bridging F that isn't bonded to that La atom", "bonds_to_form": ["O118–La27", "Al109–F92"], "bonds_to_break": ["Al109–O118"], "bonds_free_to_break_or_stay": ["F92–La7", "F92–La14"]}, "outcome": "One saddle was found on the path. The step's largest rise is from the adsorbed complex to the products apart.", "values": [{"quantity": "barrier", "definition": "The energy of the saddle less that of the adsorbed complex. The path itself starts 0.47 eV above the latter, and no barrier between those two was calculated.", "eV": {"r²SCAN+rVV10": 1.27, "HSE06-D3(BJ)": 1.27, "rev-vdW-DF2": 1.16, "RPBE": 1.08, "ωB97M-V": 1.31}, "agreement": "The slab's 4 methods with dispersion span 0.15 eV, or 12% of r²SCAN+rVV10's value.", "zero_point_term_to_add_eV": {"r²SCAN+rVV10": -0.01}}, {"quantity": "saddle's energy from the gas", "definition": "The energy of the saddle less that of the reactants apart. It's negative where the saddle lies below the gas's level.", "eV": {"r²SCAN+rVV10": -1.03, "HSE06-D3(BJ)": -1.07, "rev-vdW-DF2": -0.8, "RPBE": 0.19, "ωB97M-V": -0.97}, "agreement": "The slab's 4 methods with dispersion agree on the sign, and span 0.27 eV, or 26% of r²SCAN+rVV10's value. RPBE, without dispersion, has the opposite sign to r²SCAN+rVV10.", "zero_point_term_to_add_eV": {"r²SCAN+rVV10": 0.05}}, {"quantity": "reverse barrier", "definition": "The energy of the saddle less that of the path's end.", "eV": {"r²SCAN+rVV10": 1.04, "HSE06-D3(BJ)": 1.05, "rev-vdW-DF2": 0.96, "RPBE": 0.84, "ωB97M-V": 1.09}, "agreement": "The slab's 4 methods with dispersion span 0.13 eV, or 13% of r²SCAN+rVV10's value.", "zero_point_term_to_add_eV": {"r²SCAN+rVV10": -0.01}}, {"quantity": "largest rise", "definition": "Each method's own largest rise from one state to a later one, between the reactants and the products, among the states that it calculated. In r²SCAN+rVV10 it's from the adsorbed complex to the products apart.", "eV": {"r²SCAN+rVV10": 2.25, "HSE06-D3(BJ)": 2.25, "rev-vdW-DF2": 1.89, "RPBE": 1.08, "ωB97M-V": 2.21}, "agreement": "The slab's 4 methods with dispersion span 0.36 eV, or 16% of r²SCAN+rVV10's value.", "zero_point_term_to_add_eV": {"r²SCAN+rVV10": -0.07}}, {"quantity": "adsorption energy", "definition": "The energy of the adsorbed complex less that of the reactants apart. It's negative where the gas binds. That state is a chemically bound adduct, with Al109–F97 formed. Only places near the reacting sites were searched.", "eV": {"r²SCAN+rVV10": -2.3, "HSE06-D3(BJ)": -2.34, "rev-vdW-DF2": -1.96, "RPBE": -0.89, "ωB97M-V": -2.28}, "agreement": "The slab's 4 methods with dispersion agree on the sign, and span 0.38 eV, or 17% of r²SCAN+rVV10's value. RPBE, without dispersion, has the same sign as r²SCAN+rVV10.", "zero_point_term_to_add_eV": {"r²SCAN+rVV10": 0.06}}, {"quantity": "reaction energy", "definition": "The energy of the products apart less that of the reactants apart. It's negative where the step releases energy. The surface after was relaxed from this path's end, and may not be in its lowest form.", "eV": {"r²SCAN+rVV10": -0.05, "HSE06-D3(BJ)": -0.08, "rev-vdW-DF2": -0.07, "RPBE": 0.14, "ωB97M-V": -0.07}, "agreement": "The slab's 4 methods with dispersion agree on the sign, and span 0.03 eV. RPBE, without dispersion, has the opposite sign to r²SCAN+rVV10.", "zero_point_term_to_add_eV": {"r²SCAN+rVV10": -0.01}}, {"quantity": "reaction energy before anything leaves", "definition": "The energy of the path's end less that of the reactants apart.", "eV": {"r²SCAN+rVV10": -2.07, "HSE06-D3(BJ)": -2.11, "rev-vdW-DF2": -1.76, "RPBE": -0.66, "ωB97M-V": -2.06}, "agreement": "The slab's 4 methods with dispersion agree on the sign, and span 0.35 eV, or 17% of r²SCAN+rVV10's value. RPBE, without dispersion, has the same sign as r²SCAN+rVV10.", "zero_point_term_to_add_eV": {"r²SCAN+rVV10": 0.06}}, {"quantity": "desorption energy of what leaves", "definition": "The energy of the products apart less that of the path's end. It includes the surface's relaxation afterwards, and no barrier to it was searched for.", "eV": {"r²SCAN+rVV10": 2.02, "HSE06-D3(BJ)": 2.03, "rev-vdW-DF2": 1.68, "RPBE": 0.79, "ωB97M-V": 1.99}, "agreement": "The slab's 4 methods with dispersion agree on the sign, and span 0.35 eV, or 17% of r²SCAN+rVV10's value. RPBE, without dispersion, has the same sign as r²SCAN+rVV10.", "zero_point_term_to_add_eV": {"r²SCAN+rVV10": -0.07}}], "rate_constants": {"about": "log₁₀ of rates in s⁻¹ over one saddle at one site, by harmonic transition-state theory. Each takes its method's energies, and r²SCAN+rVV10's quantum vibrations of the atoms that the zero-point terms cover, with those under 50 cm⁻¹ raised to that. The spread is that of the methods with dispersion. It isn't the whole error, since tunnelling, other paths, anharmonic motion and the other atoms' entropy are left out. None is given where a barrier is too low for the theory, or from a molecule that the method binds by under 3kT. They haven't been checked against measurements, and aren't rates of growth or etching.", "tables": [{"of": "From the adsorbed complex over the saddle. The molecule can desorb instead, so this doesn't rank gases by how readily they react. The products lie above this saddle, so the whole step can be far slower.", "rates": [{"celsius": 150, "log10_per_second": {"r²SCAN+rVV10": -2.8, "HSE06-D3(BJ)": -2.8, "rev-vdW-DF2": -1.5, "RPBE": -0.5, "ωB97M-V": -3.2}, "spread_in_decades": 1.7}, {"celsius": 250, "log10_per_second": {"r²SCAN+rVV10": 0.1, "HSE06-D3(BJ)": 0.1, "rev-vdW-DF2": 1.1, "RPBE": 1.9, "ωB97M-V": -0.3}, "spread_in_decades": 1.4}, {"celsius": 350, "log10_per_second": {"r²SCAN+rVV10": 2.0, "HSE06-D3(BJ)": 2.0, "rev-vdW-DF2": 2.9, "RPBE": 3.6, "ωB97M-V": 1.7}, "spread_in_decades": 1.2}]}, {"of": "Backwards from the path's end over the saddle. The molecule can desorb instead, so this doesn't rank gases by how readily they react.", "rates": [{"celsius": 150, "log10_per_second": {"r²SCAN+rVV10": 0.3, "HSE06-D3(BJ)": 0.2, "rev-vdW-DF2": 1.3, "RPBE": 2.6, "ωB97M-V": -0.3}, "spread_in_decades": 1.6}, {"celsius": 250, "log10_per_second": {"r²SCAN+rVV10": 2.7, "HSE06-D3(BJ)": 2.6, "rev-vdW-DF2": 3.5, "RPBE": 4.5, "ωB97M-V": 2.2}, "spread_in_decades": 1.3}, {"celsius": 350, "log10_per_second": {"r²SCAN+rVV10": 4.3, "HSE06-D3(BJ)": 4.2, "rev-vdW-DF2": 4.9, "RPBE": 5.8, "ωB97M-V": 3.9}, "spread_in_decades": 1.0}]}]}, "notes": ["The potential also found a route to the products apart with no saddle, whose top it puts at -0.1 eV, so the gas may be able to leave without crossing this one.", "The bond Al109–F92 is already made at the path's start, so the reagent is chemically bound there, and any barrier to that bond's forming is unknown."], "states": {"about": "All of these are r²SCAN+rVV10's, unless a key names another method. An atom's number is its place in the cell, and a bonded neighbour is any atom within about 1.3 times the sum of the covalent radii, which at a saddle can be a mere contact. Energies count from the surface before the step, with any arriving gas far away. An imaginary wavenumber is from DFT's curvature along a direction that the optimiser's model gave, so its size is a lower limit. Stiff vibrations are the harmonic ones above 1300 cm⁻¹, of the atoms around the reacting bonds alone. A slab's gap and edges are those of the whole thin slab at its k-points, surface states and underside included, so they aren't the material's own. Where a molecule has no bound empty level, its LUMO is a state of its box. The dipole is the whole cell's, and is positive where its positive end is on top.", "in_order": [{"state": "the surface before the step", "is": "a minimum", "lengths_Å": {"F92–La7": 2.37, "F92–La14": 2.42}, "bonded_neighbours_Å": {"La7": "9 F at 2.37 to 2.97", "La14": "9 F at 2.37 to 2.97", "La27": "9 F at 2.37 to 2.97", "F92": "La7 2.37, La14 2.42"}, "bader_charges_e": {"La7": 2.39, "La14": 2.39, "La27": 2.39, "F92": -0.79}, "gap_eV": {"r²SCAN+rVV10": 6.93, "HSE06-D3(BJ)": 9.03}, "band_edges_from_the_vacuum_eV": {"r²SCAN+rVV10": {"highest_filled": -8.97, "lowest_empty": -2.04}, "HSE06-D3(BJ)": {"highest_filled": -10.03, "lowest_empty": -1.0}}, "dipole_e_Å": 0.01}, {"state": "the arriving gas", "is": "a molecule of AlC₃H₉O", "lengths_Å": {"Al109–O118": 1.7}, "bonded_neighbours_Å": {"Al109": "O118 1.70, C114 1.94, C110 1.95", "O118": "C119 1.40, Al109 1.70"}, "bader_charges_e": {"Al109": 2.4, "O118": -1.43}, "homo_lumo_gap_eV": {"r²SCAN+rVV10": 5.98, "HSE06-D3(BJ)": 6.42}}, {"state": "the adsorbed complex", "is": "a minimum off the path, the lowest that was found with the gas whole, which may lie at another site", "energy_eV": -2.3, "lengths_Å": {"Al109–O118": 1.79, "Al109–F97": 1.8, "O118–La27": 2.46}, "bonded_neighbours_Å": {"La27": "8 F at 2.43 to 2.75, O118 2.46", "F97": "Al109 1.80, La5 2.54, La22 2.57", "Al109": "O118 1.79, F97 1.80, C114 1.95, C110 1.97", "O118": "C119 1.43, Al109 1.79, La27 2.46"}, "bader_charges_e": {"La27": 2.38, "F97": -0.88, "Al109": 2.47, "O118": -1.38, "sum over the atoms from the gas": 0.1}, "gap_eV": {"r²SCAN+rVV10": 4.2, "HSE06-D3(BJ)": 5.97}, "dipole_e_Å": 0.01, "other_bonds_since_the_reactants": "F97–Al109 formed"}, {"state": "the path's start", "is": "a minimum", "energy_eV": -1.83, "lengths_Å": {"O118–La27": 2.49, "Al109–F92": 1.82, "Al109–O118": 1.82, "F92–La7": 2.63, "F92–La14": 2.64}, "other_bonds_since_the_reactants": "La3–F94, La14–F96, La15–F99 and La19–F98 formed, and La27–F99 parted"}, {"state": "the saddle", "is": "a saddle", "energy_eV": -1.03, "lengths_Å": {"O118–La27": 2.2, "Al109–F92": 1.85, "Al109–O118": 2.71, "F92–La7": 2.62, "F92–La14": 2.63}, "angles_deg": {"Al109–O118–La27": 102, "O118–Al109–F92": 112, "La7–F92–Al109": 97, "La14–F92–Al109": 130}, "imaginary_wavenumber_per_cm": 114, "bonded_neighbours_Å": {"La7": "9 F at 2.35 to 2.63", "La14": "9 F at 2.36 to 2.71", "La27": "O118 2.20, 9 F at 2.45 to 3.05", "F92": "Al109 1.85, La7 2.62, La14 2.63", "Al109": "F98 1.83, F92 1.85, C110 1.94, C114 1.97", "O118": "C119 1.40, La27 2.20"}, "bader_charges_e": {"La7": 2.39, "La14": 2.4, "La27": 2.32, "F92": -0.88, "Al109": 2.47, "O118": -1.23}, "gap_eV": {"r²SCAN+rVV10": 3.67, "HSE06-D3(BJ)": 5.5}, "dipole_e_Å": -0.21, "other_bonds_since_the_reactants": "La3–F94, La14–F96, La15–F99 and F98–Al109 formed, and La27–F99 parted"}, {"state": "the path's end", "is": "a minimum", "energy_eV": -2.07, "lengths_Å": {"O118–La27": 2.38, "Al109–F92": 1.79, "Al109–O118": 3.7, "F92–La7": 2.72, "F92–La14": 2.49}, "bonded_neighbours_Å": {"La7": "9 F at 2.43 to 2.96, O118 2.51", "La14": "9 F at 2.40 to 2.68", "La27": "O118 2.38, 8 F at 2.39 to 2.98", "F92": "Al109 1.79, La14 2.49, La7 2.72", "Al109": "F98 1.75, F92 1.79, C110 1.95, C114 1.96", "O118": "C119 1.41, La27 2.38, La7 2.51"}, "bader_charges_e": {"La7": 2.39, "La14": 2.4, "La27": 2.37, "F92": -0.88, "Al109": 2.48, "O118": -1.24}, "gap_eV": {"r²SCAN+rVV10": 4.51, "HSE06-D3(BJ)": 6.14}, "dipole_e_Å": 0.02, "other_bonds_since_the_reactants": "La7–O118, La14–F96, La15–F99 and F98–Al109 formed, and La27–F98 parted"}, {"state": "the surface after the step", "is": "a minimum", "lengths_Å": {"O118–La27": 2.49}, "stiff_vibrations_per_cm": [1479, 1484, 1507, 2908, 2987, 3022], "bonded_neighbours_Å": {"La7": "8 F at 2.36 to 2.93, O118 2.58", "La14": "9 F at 2.38 to 2.86", "La27": "8 F at 2.41 to 2.90, O118 2.49", "O118": "C119 1.42, La27 2.49, La7 2.58, La19 2.85"}, "bader_charges_e": {"La7": 2.37, "La14": 2.39, "La27": 2.38, "O118": -1.25}, "gap_eV": {"r²SCAN+rVV10": 5.23, "HSE06-D3(BJ)": 6.89}, "band_edges_from_the_vacuum_eV": {"r²SCAN+rVV10": {"highest_filled": -7.01, "lowest_empty": -1.78}, "HSE06-D3(BJ)": {"highest_filled": -7.81, "lowest_empty": -0.92}}, "dipole_e_Å": 0.2, "other_bonds_since_the_reactants": "La7–O118, La14–F98 and La19–O118 formed, and La27–F98 parted"}, {"state": "the leaving gas", "is": "a molecule of AlC₂H₆F", "lengths_Å": {"Al109–F92": 1.66}, "bonded_neighbours_Å": {"F92": "Al109 1.66", "Al109": "F92 1.66, C114 1.94, C110 1.94"}, "bader_charges_e": {"F92": -0.89, "Al109": 2.41}, "homo_lumo_gap_eV": {"r²SCAN+rVV10": 6.16, "HSE06-D3(BJ)": 6.68}}]}, "structures": {"about": "Positions in Å of the reacting groups and the atoms that hold them, with the vacuum along +z. The minima and saddles are r²SCAN+rVV10's. The slab is periodic in its plane, so two bonded atoms may be printed a cell apart.", "the path's start": "La7 12.26 9.66 14.44; La14 8.14 9.57 14.49; La27 10.30 13.24 14.58; F92 10.23 9.60 16.10; F98 12.26 12.02 15.44; Al109 10.39 10.69 17.55; C110 8.94 10.12 18.73; H111 7.96 10.27 18.28; H112 9.03 9.05 18.97; H113 8.93 10.64 19.69; C114 12.28 10.42 18.06; H115 12.79 11.38 18.23; H116 12.34 9.86 19.00; H117 12.92 9.88 17.36; O118 10.03 12.34 16.88; C119 9.28 13.19 17.76; H120 9.64 13.10 18.79; H121 9.39 14.23 17.46; H122 8.22 12.92 17.74", "the saddle": "La7 12.26 9.54 14.40; La14 8.17 9.51 14.48; La27 10.27 13.12 14.64; F92 10.26 9.32 16.07; F98 11.75 11.35 15.96; Al109 10.90 10.50 17.34; C110 9.40 10.65 18.56; H111 8.49 11.01 18.08; H112 9.20 9.66 18.98; H113 9.59 11.32 19.41; C114 12.53 9.60 17.99; H115 13.19 10.30 18.51; H116 12.28 8.82 18.72; H117 13.17 9.11 17.25; O118 10.16 13.05 16.83; C119 9.40 13.76 17.77; H120 9.82 13.64 18.78; H121 9.39 14.84 17.55; H122 8.36 13.41 17.80", "the path's end": "La7 12.31 9.67 14.55; La14 8.17 9.49 14.45; La27 10.25 13.04 14.47; F92 10.09 9.00 15.97; F98 12.40 9.07 16.95; Al109 10.83 8.63 17.56; C110 10.11 9.86 18.88; H111 9.76 10.79 18.42; H112 9.26 9.43 19.42; H113 10.84 10.15 19.64; C114 10.65 6.68 17.74; H115 10.74 6.38 18.79; H116 9.67 6.31 17.43; H117 11.42 6.09 17.23; O118 11.74 11.76 15.82; C119 12.35 12.20 17.01; H120 13.29 11.66 17.20; H121 12.57 13.28 16.98; H122 11.71 12.03 17.88"}, "notes_on_the_results": {"doubts": ["The path's start lies 0.47 eV above the adsorbed complex. No path up to it was converged, so a higher saddle may lie there.", "By the path's start, La3–F94 formed too. The equation doesn't show that, and the energies include it.", "At the path's start F99 has already moved 1.2 Å, and bonded to a new metal atom. That move's saddle wasn't sought, and may be the higher one."]}, "run_times": ["search for a molecule's low forms with the learned potential OrbMol-v2, 2 runs (10 to 14 atoms): 18 to 35 s each on 8 vCPUs (AMD EPYC).", "search for the step's paths with the learned potential PET-MAD and D3(BJ) (122 atoms): 4,240 s on 16 vCPUs (Intel Xeon).", "r²SCAN+rVV10 relaxation, with the learned potential PET-MAD choosing the steps, 11 runs (108 to 122 atoms): 36 to 414 s each on 16 vCPUs (AMD EPYC, AMD EPYC 9755, Intel Xeon).", "r²SCAN+rVV10 single point, with a search for lower electronic states, 14 runs (108 to 122 atoms): 63 to 244 s each on 16 vCPUs (AMD EPYC, AMD EPYC 9755, Intel Xeon, Intel Xeon 6975P-C).", "r²SCAN+rVV10 relaxation of a molecule in the DFT code, with the learned potential PET-MAD choosing the steps, 3 runs (10 to 14 atoms): 21 to 103 s each on 8 vCPUs (AMD EPYC, AMD EPYC 9755, Intel Xeon).", "r²SCAN+rVV10 single point of a molecule in the DFT code, with a search for lower electronic states, 5 runs (10 to 14 atoms): 26 to 70 s each on 8 vCPUs (AMD EPYC, AMD EPYC 9755, Intel Xeon).", "r²SCAN+rVV10 search for saddles and their ends in the DFT code, with the learned potential PET-MAD choosing the steps (122 atoms): 1,165 s on 16 vCPUs (AMD EPYC).", "rev-vdW-DF2 single point of a molecule in the DFT code, with a search for lower electronic states, 4 runs (10 to 14 atoms): 22 to 185 s each on 8 vCPUs (AMD EPYC, AMD EPYC 9755, Intel Xeon).", "RPBE single point of a molecule in the DFT code, with a search for lower electronic states, 4 runs (10 to 14 atoms): 11 to 37 s each on 8 vCPUs (AMD EPYC, AMD EPYC 9755, Intel Xeon).", "HSE06-D3(BJ) single point of a molecule in the DFT code, with a search for lower electronic states, 4 runs (10 to 14 atoms): 27 to 231 s each on 8 vCPUs (AMD EPYC, AMD EPYC 9755, Intel Xeon).", "ωB97M-V single point of a molecule in the DFT code, with a search for lower electronic states, 2 runs (10 to 14 atoms): 91 to 133 s each on 8 vCPUs (AMD EPYC 9755).", "rev-vdW-DF2 single point, with a search for lower electronic states, 3 runs (108 to 112 atoms): 46 to 154 s each on 16 vCPUs (AMD EPYC, Intel Xeon).", "RPBE single point, with a search for lower electronic states, 3 runs (108 to 112 atoms): 44 to 84 s each on 16 vCPUs (AMD EPYC, Intel Xeon).", "HSE06-D3(BJ) single point, with a search for lower electronic states (108 atoms): 15 s on one H200.", "ωB97M-V single point, with a search for lower electronic states, 2 runs (108 atoms): 28 to 36 s each on one H200.", "rev-vdW-DF2 single points on 4 structures in the DFT code, with a search for lower electronic states (122 atoms): 494 s on 16 vCPUs (Intel Xeon 6975P-C).", "RPBE single points on 4 structures in the DFT code, with a search for lower electronic states (122 atoms): 190 s on 16 vCPUs (AMD EPYC).", "HSE06-D3(BJ) single points on 4 structures in the DFT code, with a search for lower electronic states (122 atoms): 76 s on one H100.", "ωB97M-V single points on 4 structures in the DFT code, with a search for lower electronic states (122 atoms): 148 s on one H100.", "r²SCAN+rVV10 force constants by finite differences in the DFT code, 5 runs (108 to 122 atoms): 458 to 1,981 s each on 16 vCPUs (AMD EPYC, Intel Xeon, Intel Xeon 6975P-C).", "r²SCAN+rVV10 force constants by finite differences in the DFT code, 2 runs (10 to 14 atoms): 345 to 570 s each on 8 vCPUs (AMD EPYC 9755).", "search for bound states with the learned potential PET-MAD and D3(BJ) (122 atoms): 273 s on 16 vCPUs (AMD EPYC).", "HSE06-D3(BJ) single point, with a search for lower electronic states (108 atoms): 15 s on one H100.", "search for low forms with the learned potential PET-MAD and D3(BJ) (112 atoms): 1,855 s on 16 vCPUs (AMD EPYC).", "HSE06-D3(BJ) single point, with a search for lower electronic states (112 atoms): 334 s on 16 vCPUs (AMD EPYC).", "ωB97M-V single point, with a search for lower electronic states (112 atoms): 4,153 s on 16 vCPUs (Intel Xeon).", "r²SCAN+rVV10 relaxation of a molecule in the DFT code, with the learned potential OrbMol-v2 choosing the steps, 2 runs (10 to 14 atoms): 28 to 31 s each on 16 vCPUs (AMD EPYC, Intel Xeon).", "a run of the DFT code that needed more memory, 2 runs (10 to 14 atoms): 49 to 145 s each on 8 vCPUs (AMD EPYC, Intel Xeon).", "ωB97M-V single point of a molecule in the DFT code, with a search for lower electronic states (14 atoms): 170 s on 16 vCPUs (AMD EPYC 9755).", "ωB97M-V single point of a molecule in the DFT code, with a search for lower electronic states (10 atoms): 19 s on one H200."]}